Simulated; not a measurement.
{"formula": "Cs2Hg3Cl8", "space_group": "C2/m", "property": "electric field gradients and quadrupole couplings", "method": {"name": "r²SCAN+rVV10", "program": "dft", "known_error": "These runs use's own PAW data, which differ from the ground state's."}, "notes": ["The gradients are for atoms at rest. Vzz is the tensor's principal value of largest size. A coupling is the size of eQVzz/h, for the isotope's tabulated quadrupole moment Q (Stone, IAEA, INDC(NDS)-0833, 2021). A site's number counts its element's sites in the structure's order.", "Spin–orbit coupling is left out, which can move the gradients at and beside Hg. In our tests it moved some heavy elements' by next to nothing, and Bi's in Bi₂Se₃ by over half.", "The remaining notes are on the crystal's structure and ground state.", "The gap of a halide in r²SCAN+rVV10 is typically 25 to 35% too narrow, by our tests."], "caution": "The crystal's structure or ground state is in some doubt; see the notes after the results.", "values": {"sites": {"Cs": {"Vzz_1e21_V_per_m2": -2.37, "asymmetry": 0.57, "isotope": "133Cs", "quadrupole_coupling_size_MHz": 0.197, "highest_NQR_line_MHz": 0.041}, "Hg1": {"Vzz_1e21_V_per_m2": -49.9, "asymmetry": 0.27, "Vzz_axis": "towards a neighbouring Cl", "isotope": "201Hg", "quadrupole_coupling_size_MHz": 467, "highest_NQR_line_MHz": 236}, "Hg2": {"Vzz_1e21_V_per_m2": -31.6, "asymmetry": 0.6, "Vzz_axis": "at 18° to its shortest bond (to Cl)", "isotope": "201Hg", "quadrupole_coupling_size_MHz": 296, "highest_NQR_line_MHz": 156}, "Cl1": {"Vzz_1e21_V_per_m2": 21.9, "asymmetry": 0.04, "isotope": "35Cl", "quadrupole_coupling_size_MHz": 43.3, "highest_NQR_line_MHz": 21.7}, "Cl2": {"Vzz_1e21_V_per_m2": -8.67, "asymmetry": 0.55, "isotope": "35Cl", "quadrupole_coupling_size_MHz": 17.1, "highest_NQR_line_MHz": 8.97}, "Cl3": {"Vzz_1e21_V_per_m2": 17.7, "asymmetry": 0.28, "isotope": "35Cl", "quadrupole_coupling_size_MHz": 35.0, "highest_NQR_line_MHz": 17.7}}}, "structure": {"cell": {"a": 15.629, "b": 10.319, "c": 5.671, "beta": 106.57}, "sites": [["Cs", "4i", 0.2644, 0, 0.9811], ["Hg", "2a", 0, 0, 0], ["Hg", "4h", 0, 0.3062, 0.5], ["Cl", "4i", 0.1103, 0, 0.3791], ["Cl", "4i", 0.3987, 0, 0.595], ["Cl", "8j", 0.0989, 0.2345, 0.8856]], "relaxed_in": "r²SCAN+rVV10", "starting_structure": "a calculated one from the Alexandria database"}, "ground_state": {"method": "r²SCAN+rVV10", "program": "dft", "energy_above_hull_meV_per_atom": 49, "magnetic_order": "none"}, "notes_on_the_results": {"notes": ["We haven't compared a gradient at Hg1 and Hg2 with measurement, so the known error doesn't cover it.", "The remaining notes are on the crystal's structure and ground state.", "The crystal's relaxation moved far from the starting structure."]}, "run_times": {"this_property": ["r²SCAN+rVV10 single point with electric field gradients (13 atoms, 96 k-points): 46 s on 4 vCPUs (Intel Xeon)."]}}